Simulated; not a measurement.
{"formula": "LiTl(CO3)2", "space_group": "R-3", "property": "Bader charges", "method": {"name": "r²SCAN, with Bader's analysis of the density", "program": "our DFT code", "known_error": "In our tests on over 100 crystals, our DFT code's and VASP's mean charges of an element differed by 0.01 e in the median, and by about 0.3 e at most, in perchlorates, where our DFT code's match a calculation with all the electrons."}, "notes": ["A Bader charge is not an oxidation state: in a salt it's usually smaller, and in an alloy it also counts how the atoms share the space.", "Our own script averages the atoms' charges, and gives any maximum of the density on a bond between two like atoms of a non-metal or metalloid to those atoms.", "The values leave out spin–orbit coupling.", "The remaining notes are on the crystal's structure and ground state.", "The gap in r²SCAN is typically 20 to 30% too narrow, by our tests."], "values": {"mean_charges_e": {"Li": 0.92, "Tl": 1.75, "C": 2.37, "O": -1.24}, "mean_basin_volumes_Å3": {"Li": 3.1, "Tl": 15.3, "C": 3.0, "O": 13.2}}, "structure": {"cell": {"a": 4.809, "c": 15.509}, "sites": [["Li", "3a", 0, 0, 0], ["Tl", "3b", 0, 0, 0.5], ["C", "6c", 0, 0, 0.2509], ["O", "18f", 0.0243, 0.2786, 0.7489]], "relaxed_in": "r²SCAN", "starting_structure": "a calculated one from the Alexandria database"}, "ground_state": {"method": "r²SCAN", "program": "our DFT code", "energy_above_hull_meV_per_atom": 0, "magnetic_order": "none"}, "run_times": {"this_property": ["Our DFT code, r²SCAN single point with Bader charges (10 atoms, 432 k-points): 18 s on 4 vCPUs (Intel Xeon)."]}}